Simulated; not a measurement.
{"formula": "K2Y2NpO6", "space_group": "C2/m", "property": "refractive index and optical absorption", "method": {"name": "r²SCAN by independent particles, moved to HSE06's gap, without excitons, local fields, phonons or spin–orbit coupling", "program": "dft", "known_error": "We have no test on magnets, and in our tests on 54 other crystals with direct gaps over 1.2 eV, it missed the refractive index measured below the gap by 3% on average."}, "notes": ["Spin–orbit coupling, which is left out, splits a partly filled f shell, and may change the gap and this spectrum markedly.", "The onsets share the error of HSE06's gap. We have no test on such magnets, and in our tests on four magnetic dioxides of actinides HSE06 missed the measured gap by 0.3 eV on average.", "The remaining notes are on the crystal's structure and ground state.", "A partly filled 5f shell has several states in r²SCAN, and a calculation can end in one that is up to 0.1 eV per atom above the lowest, with another gap and another ranking of the magnetic orders.", "The ground state's moments on neptunium are the spins alone, without the orbital moments that spin–orbit coupling brings. The real moments on neptunium, and their order, may be quite different, or they may vanish.", "r²SCAN puts the filled 5f levels of neptunium too high and the empty ones too low, so the real gap may be much wider than r²SCAN's, as it was by 1.5 to 2 eV in our tests of three dioxides.", "With spin–orbit coupling a gap in r²SCAN is usually too narrow, so it needn't be nearer the real one than the gap without.", "r²SCAN can choose the wrong magnetic order, or give one to a crystal that really has none."], "caution": "Some of these results are doubtful; see the notes after them.", "structure": {"cell": {"a": 6.02, "b": 10.409, "c": 6.605, "beta": 107.91}, "sites": [["K", "4g", 0, 0.1702, 0], ["Y", "4h", 0, 0.3346, 0.5], ["Np", "2c", 0, 0, 0.5], ["O", "4i", 0.2631, 0, 0.3261], ["O", "8j", 0.2196, 0.1686, 0.6745]], "relaxed_in": "r²SCAN", "starting_structure": "a calculated one from the Alexandria database"}, "values": {"refractive_index_at_long_wavelengths": 1.76, "electronic_permittivity": 3.09, "refractive_index_at_589_nm": 1.78, "refractive_index_at_589_nm_by_polarisation": {"perpendicular to the ab plane": 1.7, "at 6° from a": 1.82, "at 6° from b": 1.82}, "birefringence_at_long_wavelengths": 0.117, "birefringence_at_589_nm": 0.126, "abbe_number": 44, "onset_of_direct_absorption_at_1_per_μm_eV": 4.68, "onset_above_band_gap_eV": 1.07, "onset_of_direct_absorption_at_10_per_μm_eV": 6.69, "direct_absorption_at_589_nm_per_μm": 0, "efficiency_of_an_ideal_solar_cell_0.5_μm_thick_by_direct_absorption_percent": 0.1}, "ground_state": {"method": "r²SCAN", "program": "dft", "energy_above_hull_meV_per_atom": 53, "magnetic_order": "antiferromagnetic", "kind_of_order_is_decided_in_this_method": false}, "notes_on_the_results": {"notes": ["Every transition is moved up by 2.00 eV, which makes the least direct gap 3.63 eV, as in HSE06. That is also its band gap, to within 0.02 eV.", "The transition across r²SCAN's least direct gap is forbidden or nearly so: its Kane energy 2|p|²/m is under 0.01 eV. No transition at that point up to 3.0 eV higher has a mean Kane energy of 1 eV.", "Direct absorption that is under 1 per μm, but can still matter in a thick piece, begins at the least direct gap of 3.63 eV.", "Some polarisation reaches 1 per μm at 3.89 eV, but from 3.96 to 4.65 eV none does, and only at 5.07 eV do they all. The first polarisation lies at 33° from b and the last nearly perpendicular to the ab plane, 81° apart. In between, the strongest absorption falls back to 0.00 per μm, at 4.35 eV.", "Up to 11 eV, the mean ε₂, smoothed by 0.1 eV, has peaks of 0.54 at 5.8 eV, 3.5 at 8.2 eV and 3.3 at 9.0 eV.", "The shift exceeds the gap that it corrects, so the strength of the absorption near the edge is uncertain. Where that absorption is strong, the index is uncertain too, even at long wavelengths. In a magnet one shift for all transitions is crude, and those within an ion's own shell, which colour many such crystals, are missing. With Np, spin–orbit coupling could lower the edge by anything from almost nothing to about 1.2 eV, and no value from this spectrum is corrected for that. If p, d or f levels of Np form a band edge, spin–orbit coupling mixes them, which can brighten a weak or forbidden transition, though not one that parity forbids, and can shrink the spread between polarisations. r²SCAN misplaces the f levels of Np, so the transitions from or to them are unreliable.", "A weaker band lies below the main absorption, and the onset at 1 per μm may be either's.", "The remaining notes are on the crystal's structure and ground state.", "Its orders lie further apart than couplings of spins could put them, mostly by their fillings of the 5f orbitals, so the order is in doubt."]}, "run_times": {"this_property": ["HSE06 single point with band energies, 2 runs (22 atoms, 18 k-points, bands at 6 k-points, spin-polarised): 13 to 29 min each on 16 vCPUs.", "PBEsol+U single point, 2 runs (22 atoms, 8 k-points, spin-polarised): 10 s to 2.2 min each on 4 vCPUs (AMD EPYC).", "PBEsol+U search for the lowest filling of the orbitals (22 atoms, 8 k-points, spin-polarised, light settings): 1.9 min on 4 vCPUs (AMD EPYC).", "r²SCAN single point with independent-particle optics, 2 runs (22 atoms, 100 k-points, spin-polarised): 5.1 min (1 k-point for the optics, 78 empty bands) and 41 min (122 empty bands, k·p interpolation between the k-points) on 16 vCPUs (Intel Xeon).", "Together these used 24 vCPU-hours."]}}